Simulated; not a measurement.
{"step": "SiH3CH2CHCH2* → CH2CHCH2* + SiH3*", "face": "MnP-type RhSi(011)", "about": "Part of a network of reactions for the thermal atomic layer deposition of RhSi on itself. The slab was cut from the crystal at rev-vdW-DF2's lattice (a = 5.570, b = 3.107, c = 6.393 Å), and is 7.0 Å thick, with its lowest 50% of atoms held and Si outermost. In rev-vdW-DF2 it had the lowest surface energy of 38 endings of 9 low-index faces that aren't polar, each in its smallest cell, at chemical potentials midway between those of the film's equilibria with its two neighbouring solids. In rev-vdW-DF2's tests of this slab with Cl, CO and an adatom, a finer k-mesh than the energies' moved an energy of adsorption by up to 0.02 eV (1.2%), and more held layers by 0.05 eV (3.8%), where the percentages are of those energies' mean size. The film is taken to be this form of the crystal, though it may grow in another, or be amorphous.", "method": "Plane-wave PAW DFT in our DFT code. rev-vdW-DF2 made the structures and vibrations, from starts that learned potentials proposed, and r²SCAN+rVV10, optB88-vdW and RPBE are single points on those structures. optB88-vdW is close kin to rev-vdW-DF2, so their agreement shows little, and RPBE has no dispersion, so it binds large fragments too weakly. A star marks what is adsorbed. Each fragment is alone in its cell on a clean face, where a film that grows is crowded and rough. Energies are electronic, with no zero-point energy unless they say so. The slab is Rh48Si48, with its lowest 48 atoms held, in a cell of 1.58 nm² by 25 Å, with a dipole correction. Its k-mesh is 2×2 shifted for structures and 2×2 shifted for energies, which are extrapolated from a Gaussian smearing of 0.2 eV. Each energy had a search for lower electronic states. rev-vdW-DF2's also tested for a magnet, and the other methods have spin only where it found one. Wavenumbers are with the slab held still, so by the reduced mass the stretch of a bond to one of its atoms is too low, by up to about half where that atom is much the lighter. Reactants and products are each at their lowest found, and apart, from runs that aren't among those timed here. For a metal complex that any cycle doses, a whole silane, H2, O2, O3 and N2O, that is only among the forms in which it lands from the gas. Free molecules and solids were relaxed in rev-vdW-DF2 too, in cells and meshes of their own, and each method has one cutoff for them and the slab. Atoms count as bonded within 1.22 times the sum of their covalent radii plus 0.1 Å, and hollows of different stacking aren't told apart.", "search": "The learned potential PET-MAD began 18 scans and 40 guesses with the bonds half made, and refined the lowest, which it also tried at 24 other places. Another learned potential climbed from 32 copies of the lowest tops. DFT tried 2 of the lowest paths, and a lower one may exist. Moves between sites and conformers are taken to be faster than the step. One calculator jumped between all these structures, which is the likely cause of any warning on its trajectory's energy.", "known_errors": ["Against 15 barriers of small molecules on Ru, Rh, Ir and NiAl, derived from measurements (three are those of functionals that match molecular beams, one of them RPBE), the mean absolute error was 0.41 eV (46% of the mean size) in rev-vdW-DF2, 0.50 (55%) in r²SCAN+rVV10, 0.35 (39%) in optB88-vdW and 0.16 (18%) in RPBE. On average rev-vdW-DF2 put the 7 from the gas 0.56 eV (77%) too low, the 5 splittings on the surface 0.29 eV (31%) too low and the 3 recombinations 0.28 eV (22%) too high. In rev-vdW-DF2, 29 differences between them of over 0.2 eV (0.87 on average) were 58% off, and 86% had the right sign. So rev-vdW-DF2 missed our pass mark (0.2 eV and 25%, with differences under 50% off and 85% right in sign). RPBE met it. Trends between faces are barely tested. No measured case had a halogen, a precursor or a large ligand, or was on Mo or a silicide.", "A random 162 steps were searched again on PET-MAD alone, about three times as hard and from another seed. In rev-vdW-DF2 its top was over 0.1 eV lower (about 14% of a typical barrier) in 24, and that much higher in 11. Only 10 of the lower ones were converged saddles that lead to the products, and those were at most 0.5 eV lower.", "As a test of the program alone, VASP made r²SCAN+rVV10 single points on the same structures for 1099 steps of smaller fragments without spin. Its barriers differed from our DFT code's by a mean 0.004 eV (0.6% of their mean size), and by at most 0.03."], "outcome": "The top is a saddle that was converged on DFT's forces, with a negative curvature along its mode. DFT relaxations from its two sides gave the structures before and after it. Those could stop at 0.05 eV/Å, so either may be a shelf and no true minimum.", "top_above_the_reactants_eV": {"rev-vdW-DF2": 1.6, "r²SCAN+rVV10": 1.7, "optB88-vdW": 1.71, "RPBE": 1.8, "range": "0.20 eV, 12% of their mean size (0.11 eV without RPBE)"}, "top_above_the_free_molecule_eV": {"rev-vdW-DF2": 0.57, "r²SCAN+rVV10": 0.52, "optB88-vdW": 0.6, "RPBE": 1.7, "range": "1.18 eV, 139% of their mean size (0.08 eV without RPBE)", "signs": "agree"}, "reaction_energy_eV": {"rev-vdW-DF2": -0.98, "r²SCAN+rVV10": -1.1, "optB88-vdW": -0.81, "RPBE": -0.8, "range": "0.30 eV, 33% of their mean size (0.29 eV without RPBE)", "signs": "agree"}, "rates": {"about": "By transition-state theory, at kT/h over the highest in free energy of the top and the two sides, with no tunnelling, diffusion or count of equivalent paths. Where two fragments meet, a constant is per site, and is to be multiplied by both coverages. The adsorbate's atoms vibrate harmonically on a rigid slab, with imaginary modes and those under 50 cm⁻¹ raised to that, which understates the entropy of what is loosely bound.", "°C": [200, 300, 400], "forward": {"rev-vdW-DF2_zero_point_change_to_the_top_eV": -0.06, "rev-vdW-DF2_prefactor_over_the_top_at_300_°C_per_s": "2.4e+13", "log10_rate_constant_per_s": {"rev-vdW-DF2": [-3.2, -0.2, 1.9], "r²SCAN+rVV10": [-4.2, -1.0, 1.2], "optB88-vdW": [-4.3, -1.2, 1.1], "RPBE": [-5.3, -2.0, 0.4], "range": [2.1, 1.8, 1.5], "range_without_RPBE": [1.1, 1.0, 0.8]}}, "backward": {"rev-vdW-DF2_zero_point_change_to_the_top_eV": -0.03, "rev-vdW-DF2_prefactor_over_the_top_at_300_°C_per_s": "2.3e+13", "log10_rate_constant_per_s": {"rev-vdW-DF2": [-13.9, -9.1, -5.7], "r²SCAN+rVV10": [-16.2, -11.0, -7.3], "optB88-vdW": [-13.3, -8.6, -5.3], "RPBE": [-14.1, -9.3, -5.9], "range": [2.9, 2.4, 2.0], "range_without_RPBE": [2.9, 2.4, 2.0]}}, "from_the_gas": {"about": "Of an ideal gas that is trapped at every collision, and then either leaves or takes this step, on 15 sites a nm².", "collisions_per_site_and_s_at_10_Pa": [9500.0, 8600.0, 8000.0], "log10_chance_per_collision": {"rev-vdW-DF2": [-11.1, -10.0, -9.2], "r²SCAN+rVV10": [-10.6, -9.6, -8.8], "optB88-vdW": [-11.5, -10.3, -9.4], "RPBE": [-23.2, -20.0, -17.6], "range": [12.6, 10.4, 8.8], "range_without_RPBE": [0.9, 0.7, 0.6]}}}, "in_rev-vdW-DF2": {"apart": {"SiH3CH2CHCH2*": "C to 1 Si (×2)", "CH2CHCH2*": "C to 1 Si (×2)", "SiH3*": "Si to 2 Rh; H to 1 Rh"}, "along_the_path": {"before": {"eV_against_the_top_on_the_structures_mesh": -1.31, "parting_C6–Si9_Å": 1.91, "bonded": "C to 1 Si; C to 1 Rh"}, "top": {"eV_against_the_top_on_the_structures_mesh": 0.0, "parting_C6–Si9_Å": 2.25, "bonded": "C to 1 Si; C to 1 Rh"}, "after": {"eV_against_the_top_on_the_structures_mesh": -1.78, "parting_C6–Si9_Å": 3.43, "bonded": "C to 1 Si; C to 1 Rh; Si to 1 Si"}}, "at_the_top": {"bonds_to_the_slab_Å": {"C1–Si(s)": [1.98], "C6–Rh(s)": [2.47]}, "own_bonds_Å": {"C1–C4": 1.46, "C4–C6": 1.42, "C6–Si9": 2.25, "Si9–H10": 1.5, "Si9–H11": 1.5, "Si9–H12": 1.49}, "bader_charge_e": -0.42, "bader_charges_e": {"C1": -0.54, "C4": -0.06, "C6": -0.35, "Si9": 2.19}, "work_function_eV": {"clean": 4.84, "with_it": 4.57}, "d_band_centre_of_the_bonded_atoms_when_clean_eV": -2.07, "largest_move_of_a_slab_atom_Å": 0.24, "wavenumbers_cm-1": "401i 59 98 115 130 133 177 190 324 413 461 469 533 707 788 810 844 869 893 950 966 981 1046 1184 1208 1320 1382 1422 2072 2107 2148 2797 2928 2978 3033 3050", "structure_Å": "C1 0.00 0.00 2.08; H2 -0.36 1.03 2.17; H3 0.78 -0.23 2.81; C4 -1.06 -1.01 1.98; H5 -0.79 -2.02 2.28; C6 -2.41 -0.78 1.60; H7 -2.91 -1.65 1.15; H8 -2.66 0.23 1.22; Si9 -4.22 -0.61 2.93; H10 -5.53 -1.30 3.11; H11 -3.40 -1.17 4.06; H12 -4.35 0.87 3.12; Si(s) 0.72 -0.17 0.24; Rh(s) -1.37 -1.41 -0.55"}}, "notes": ["SiH3CH2CHCH2* is taken as it lands from the gas, with no full bond from its Si to the slab. A form with one may be much lower, and may be the one in which it lands on another face."], "doubts": ["Some of these results are doubtful; see the notes after them."], "notes_on_the_results": {"doubts": ["On PET-MAD the molecule broke as it landed in 7 of 56 tries, so it probably also has a faster way to split than this one."]}, "run_times": ["a search for a fragment's poses with the learned potential PET-MAD (108 atoms): 459 s on 16 vCPUs (AMD EPYC).", "a search for a step's saddles with the learned potential PET-MAD (108 atoms): 2,140 s on 16 vCPUs (AMD EPYC).", "rev-vdW-DF2 search for a saddle and its ends in our DFT code, with the learned potential PET-MAD choosing the steps (108 atoms): 1,829 s on 16 vCPUs (Intel Xeon).", "rev-vdW-DF2 relaxation of a slab in our DFT code (96 atoms): 34 s on 16 vCPUs (AMD EPYC).", "rev-vdW-DF2 single point on a slab in our DFT code, with a search for lower electronic states, 3 runs (96 to 108 atoms): 30 to 241 s each on 16 vCPUs (AMD EPYC).", "r²SCAN+rVV10 single point on a slab in our DFT code, with a search for lower electronic states, 2 runs (96 to 108 atoms): 138 to 195 s each on 16 vCPUs (AMD EPYC, Intel Xeon).", "optB88-vdW single point on a slab in our DFT code, with a search for lower electronic states, 2 runs (96 to 108 atoms): 26 to 175 s each on 16 vCPUs (AMD EPYC, Intel Xeon).", "RPBE single point on a slab in our DFT code, with a search for lower electronic states, 2 runs (96 to 108 atoms): 19 to 160 s each on 16 vCPUs (AMD EPYC, Intel Xeon).", "searches for saddles and their ends with a learned potential, and not DFT (108 atoms): 33 s on one shared H100.", "rev-vdW-DF2 force constants of an adsorbate by finite differences in our DFT code, 2 runs (108 atoms): 699 to 4,732 s each on 16 vCPUs (AMD EPYC, Intel Xeon)."]}